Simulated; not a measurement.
{"formula": "C11H12Cl3NO3", "space_group": "P-1", "property": "refractive index and optical absorption", "method": {"name": "r²SCAN+rVV10 by independent particles, moved to HSE06's gap, without excitons, local fields, phonons or spin–orbit coupling", "program": "dft", "known_error": "In our tests on three crystals of molecules or rare-gas atoms the refractive index was 6 to 9% too high, partly because their relaxed cells are denser than the measured ones."}, "notes": ["Local fields, which are strong in a molecule or a molecular ion, would lower the index most along its bonds, and can halve the birefringence, though they hardly changed a carbonate's.", "The onsets rest on HSE06's gap, which is too narrow in such crystals, and leave out excitons, which lower a real edge and so take back much of that error, or reverse it. In our two tests, that gap lay 0.3 and 0.4 eV above the measured edge of absorption.", "Coordinates of k are in the reciprocal axes of the conventional cell.", "The remaining notes are on the crystal's structure and ground state.", "In a crystal of molecules, the gap in r²SCAN+rVV10 was typically 35 to 45% narrower than by G₀W₀ in our tests."], "values": {"refractive_index_at_long_wavelengths": 1.68, "electronic_permittivity": 2.82, "refractive_index_at_589_nm": 1.71, "refractive_index_at_589_nm_by_polarisation": {"at 21° from b": 1.64, "at 23° from c": 1.71, "at 14° from a": 1.76}, "birefringence_at_long_wavelengths": 0.107, "birefringence_at_589_nm": 0.117, "abbe_number": 36, "onset_of_direct_absorption_at_1_per_μm_eV": 4.96, "onset_above_band_gap_eV": 0.09, "onset_of_direct_absorption_at_10_per_μm_eV": 5.84, "direct_absorption_at_589_nm_per_μm": 0, "efficiency_of_an_ideal_solar_cell_0.5_μm_thick_by_direct_absorption_percent": 0.0}, "structure": {"cell": {"a": 6.332, "b": 9.497, "c": 11.324, "alpha": 89.87, "beta": 77.06, "gamma": 84.54}, "sites": [["C", "2i", 0.0306, 0.3985, 0.265], ["C", "2i", 0.0994, 0.2985, 0.4505], ["C", "2i", 0.1222, 0.6838, 0.4967], ["C", "2i", 0.1131, 0.4432, 0.1362], ["C", "2i", 0.1913, 0.5848, 0.682], ["C", "2i", 0.1752, 0.3396, 0.3321], ["C", "2i", 0.1927, 0.2208, 0.0204], ["C", "2i", 0.2341, 0.5758, 0.1313], ["C", "2i", 0.2677, 0.6259, 0.5633], ["C", "2i", 0.3177, 0.0267, 0.8847], ["C", "2i", 0.4343, 0.0559, 0.7556], ["H", "2i", -0.0271, 0.4676, 0.0954], ["H", "2i", 0.1269, 0.6602, 0.186], ["H", "2i", 0.1435, 0.0299, 0.8903], ["H", "2i", 0.1817, 0.7169, 0.4046], ["H", "2i", 0.213, 0.2506, 0.5012], ["H", "2i", 0.1939, 0.6866, 0.9897], ["H", "2i", 0.3049, 0.5429, 0.7355], ["H", "2i", 0.3479, 0.3224, 0.2906], ["H", "2i", 0.3791, 0.9223, 0.9094], ["H", "2i", 0.3773, 0.5534, 0.17], ["H", "2i", 0.425, 0.3471, 0.0372], ["H", "2i", 0.441, 0.6152, 0.5236], ["O", "2i", 0.0025, 0.1963, 0.0299], ["O", "2i", 0.3071, 0.6184, 0.0101], ["O", "2i", 0.3639, 0.1288, 0.9639], ["N", "2i", 0.2618, 0.3335, 0.0634], ["Cl", "2i", 0.2781, 0.9642, 0.2602], ["Cl", "2i", 0.3517, 0.233, 0.7175], ["Cl", "2i", 0.3572, 0.9333, 0.6588]], "relaxed_in": "r²SCAN+rVV10", "starting_structure": "a measured one from the Crystallography Open Database"}, "ground_state": {"method": "r²SCAN+rVV10", "program": "dft", "energy_above_hull_meV_per_atom": 272, "magnetic_order": "none"}, "notes_on_the_results": {"notes": ["Every transition is moved up by 0.97 eV, which makes the least direct gap 4.88 eV, as in HSE06. That is also its band gap, to within 0.02 eV.", "The transition across r²SCAN+rVV10's least direct gap, at the zone-boundary point k = (0.5, 0, 0.5), is forbidden or nearly so: its Kane energy 2|p|²/m is under 0.01 eV. The first transition at that point whose mean Kane energy is 1 eV or more lies 1.01 eV higher.", "Some polarisation reaches 1 per μm at 4.90 eV, and at 5.10 eV all of them do, a spread of 0.20 eV. The first polarisation lies at 47° from b and the last at 33° from c, 82° apart.", "Up to 12 eV, the mean ε₂, smoothed by 0.1 eV, has 5 peaks, of which the lowest in energy and the most prominent are 0.55 at 5.3 eV, 4.4 at 6.1 eV, 1.6 at 7.8 eV and 1.7 at 9.3 eV.", "The remaining notes are on the crystal's structure and ground state.", "Its volume ends 6% smaller than in the measured structure from which it began. The calculation leaves out thermal and zero-point expansion."]}, "run_times": {"this_property": ["HSE06 single point with band energies (60 atoms, 12 k-points, bands at 6 k-points): 32 s on 32 vCPUs (Intel Xeon).", "r²SCAN+rVV10 single point with independent-particle optics (60 atoms, 36 k-points, 254 bands, k·p interpolation between the k-points): 53 s on 16 vCPUs (Intel Xeon).", "r²SCAN+rVV10 single point with independent-particle optics (60 atoms, 36 k-points, 1 k-point for the optics, 94 empty bands): 58 s on 16 vCPUs (Intel Xeon).", "Together these used 47 vCPU-minutes."]}}